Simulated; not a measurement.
{"formula": "PaPu6O12", "space_group": "R-3", "property": "Bader charges", "method": {"name": "r²SCAN+U (U = 1 eV on Pu), with Bader's analysis of the density", "program": "our DFT code", "known_error": "In our tests on over 100 crystals, our DFT code's and VASP's mean charges of an element differed by 0.01 e in the median, and by about 0.3 e at most, in perchlorates, where our DFT code's match a calculation with all the electrons."}, "notes": ["Sites are numbered by element in the order of the structure's list, and are given only where an element's atoms differ by 0.05 e or more.", "A range is over the atoms of one site, which the magnetic order or its distortion makes unlike.", "A Bader charge is not an oxidation state: in a salt it's usually smaller, and in an alloy it also counts how the atoms share the space.", "Our own script averages the atoms' charges, and gives any maximum of the density on a bond between two like atoms of a non-metal or metalloid to those atoms.", "Electrons between the atoms, as in an electride, count as an atom's unless the density has a maximum there.", "The values leave out spin–orbit coupling.", "The remaining notes are on the crystal's structure and ground state.", "Few compounds of Pa have been made, so a missing competing phase is likelier than usual.", "r²SCAN+U can choose the wrong magnetic order, or give one to a crystal that really has none."], "caution": "The crystal's structure or ground state is in some doubt; see the notes after the results.", "structure": {"cell": {"a": 10.262, "c": 9.671}, "sites": [["Pa", "3a", 0, 0, 0], ["Pu", "18f", 0.0444, 0.2533, 0.6504], ["O", "18f", 0.0349, 0.2237, 0.4008], ["O", "18f", 0.0396, 0.2031, 0.891]], "relaxed_in": "r²SCAN+U (U = 1 eV on Pu)", "starting_structure": "a calculated one from the Alexandria database"}, "values": {"mean_charges_e": {"Pa": 2.9, "Pu": 2.18, "O": -1.33}, "charges_of_unlike_sites_e": {"Pu": {"from": 2.15, "to": 2.21}}, "mean_basin_volumes_Å3": {"Pa": 16.3, "Pu": 18.1, "O": 14.1}}, "ground_state": {"method": "r²SCAN+U", "program": "our DFT code", "energy_above_hull_meV_per_atom": 1, "magnetic_order": "ferromagnetic"}, "notes_on_the_results": {"notes": ["The remaining notes are on the crystal's structure and ground state.", "The ground state's moments on plutonium are the spins alone, without the orbital moments that spin–orbit coupling brings. The real moments on plutonium, and their order, may be quite different, or they may vanish.", "An order of the f orbitals shifts atoms by up to 0.03 Å, which is averaged out in the structure that is given.", "The ground state's Fermi level lies less than 0.1 eV below a gap of about 0.8 eV, with 1 hole between them for every 19 atoms. r²SCAN puts the filled 5f levels of protactinium too high and the empty ones too low, which can close a gap, and then makes its magnetic order unreliable. Such salts are usually insulators, so the real crystal may well have a gap.", "Spin–orbit coupling takes the ground state's density of states at the Fermi level from 0.63 to 0.76 per eV per atom."]}, "run_times": {"this_property": ["Our DFT code, r²SCAN+U single point with Bader charges (19 atoms, 320 k-points, spin-polarised): 5.1 min on 16 vCPUs (Intel Xeon)."]}}